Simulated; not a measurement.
{"property": "core-level binding energies and their shifts (XPS)", "surface": "bare Rh(111)", "species": "COS (carbonyl sulfide), adsorbed whole. Its S is bonded to 1 Rh of the surface.", "structure_from": "r²SCAN+rVV10 in our DFT code relaxed it, after a search with a learned potential. It's the lowest structure found in which the adsorbate stays whole, but the search also met a lower product of a reaction. In that functional it lies at -0.83 eV from the clean slab and the free adsorbate.", "series": ["Core levels after adsorption of COS on the close-packed faces of bare metals, changing the metal"], "slab": "The slab was cut from the bulk crystal, with 4 atomic layers. The lowest 2 are held at the bulk's places. Here its cell has 64 Rh, O, C and S in all, on 0.99 nm², which makes 1.01 of the added species per nm².", "definition": "A binding energy is the energy that takes one electron out of that atom's core shell, with the other electrons relaxed and the nuclei held, as in the main line of an X-ray photoelectron spectrum (XPS). It counts from the Fermi level. For a shift from a gas, the clean face's work function is added. A shift is this line less the other, so that a positive one is a higher binding energy. Its initial-state part is the change in the depth of the shell's Kohn–Sham level without a hole, and its final-state part is the rest, which is negative where the hole is better screened. Satellites, multiplets and vibrations are left out.", "method": "Plane-wave PAW DFT in VASP 6.6.1, in r²SCAN, RPBE and PBEsol, all on that one structure, with a cutoff of 450 eV, real-space projectors, Gaussian smearing of 0.15 eV, a Γ-centred 3×3 mesh, and the Coulomb kernel cut off across the vacuum. The PAW files are Rh, O, C and S_GW. Each energy is the difference of two self-consistent total energies, with and without the hole (ΔSCF). The hole is spherical and has no spin, and the rest of the core is frozen. The runs have no spin. The electron goes to the Fermi level. Our own classical correction, for a charge and its mirror image with the calculated dipole, takes out the repulsion of the hole's periodic images. Charges are Bader's, from critic2, and count the hole's own. They're only a rough guide to a shift, since a hole makes its atom's basin swell, and the border between two atoms of one element moves easily. So a species' gain of Bader electrons overstates what the hole draws from the slab, most of all where its atom is bonded to the surface. A bond here is a distance within about 0.4 Å of the sum of two covalent radii.", "scale": "The calculation gives only differences, so each functional is made to match one measured line of each element, which no shift depends on: S 2p3/2 at 170.2 eV in H2S gas (as given by Jolly, 1980); O 1s at 539.9 eV in H2O gas (as given by Ozaki et al., 2016); C 1s at 290.84 eV in CH4 gas (as given by Wang and Chong, 2025); Rh 3d5/2 at 307.2 eV from the Fermi level in rhodium (as given by the X-Ray Data Booklet).", "known_errors": "Our lab check was on faces of metals, clean and with atoms or small molecules. r²SCAN missed 19 measured shifts of the substrate's own top atoms by 0.07 eV on average, or 20% of their mean size (RPBE by 0.06 eV and PBEsol by 0.06 eV), and by 0.1 at most, and had the right sign in 15 of the 15 of 0.2 eV or more. It missed 34 binding energies by 0.20 eV on average, or 0.05% (RPBE by 0.26 eV and PBEsol by 0.27 eV), and by 0.7 at most. In a change of those from one species or surface to another it missed by 0.29 eV, or 23% of the changes' mean size. That met our own marks. It had no case like this one, with such a species on this sort of substrate, so these values' errors may be larger. On the molecules by which we chose the PAW files, r²SCAN's shifts differed on average from those of all-electron PySCF, whose whole core relaxes, by 0.29 eV for S (6%; 6 molecules; 0.05 eV in the final-state part alone), 0.03 eV for O (2%; 8 molecules; 0.05 eV in the final-state part alone) and 0.05 eV for C (1%; 10 molecules; 0.03 eV in the final-state part alone). No all-electron calculation has tested the frozen core of Rh. In tests on Al, Cu or Ru, a line moved by 0.02 eV on average and 0.07 at most with the holes twice as far apart, at the same coverage (6 holes, in PBEsol); by 0.01 eV on average and 0.02 at most with a finer k-mesh (6 holes, in PBEsol); by 0.04 eV on average and 0.14 at most with a cutoff of 600 eV and exact projectors (6 holes, in r²SCAN). At the top of a tall species the holes' distance moved one by 0.11 eV. No thicker slab of a metal was tested. No shift of a surface species from a free molecule was checked against measurements, and such a one also has the error of the face's vacuum level. The lines are for this coverage, and include the field of the species in the other cells. In three PBEsol tests outside metals, a quarter of the coverage moved a line by 0.14 to 0.37 eV, or 14 to 27% of the species' change to the vacuum level. A line also depends on its structure: bonds 0.02 Å shorter moved one molecule's Hf 4f by 0.22 eV.", "substrate": {"about": "Its own lines are of a hole in a supercell of 64 atoms of the bulk crystal, at the slab's calculated lattice. The scales' crystals have lattices of their own, so even a pure metal's line can differ a little from the one that sets its scale.", "binding_energy_eV": {"Rh 3d5/2": {"r²SCAN": 307.22, "RPBE": 307.22, "PBEsol": 307.22}}, "clean_face's_work_function_eV": {"r²SCAN": 5.14, "RPBE": 4.97, "PBEsol": 5.29}, "work_function_with_the_species_in_r²SCAN_eV": 4.8}, "lines": [{"line": "S 2p3/2", "atom": "S1", "which_is": "S in COS, bonded to C, and to Rh of the surface", "atoms_like_it_with_itself": 1, "bond_lengths_ang": {"C": [1.59], "surface Rh": [2.31]}, "height_over_the_clean_face's_outermost_heavy_atom_ang": 2.4, "binding_energy_eV": {"r²SCAN": 163.53, "RPBE": 163.44, "PBEsol": 163.43}, "shifts": [{"from": "free COS's S bonded to C", "eV": {"r²SCAN": -2.03, "RPBE": -2.17, "PBEsol": -1.99}, "initial-state_part_in_r²SCAN_eV": 1.37, "final-state_part_in_r²SCAN_eV": -3.4}], "in_r²SCAN": {"bader_charge_without_and_with_the_hole_e": [0.47, 0.15], "species'_gain_of_bader_electrons_with_the_hole": 0.73, "correction_for_the_hole's_images_already_included_eV": -0.01}}, {"line": "O 1s", "atom": "O2", "which_is": "O in COS, bonded to C", "atoms_like_it_with_itself": 1, "bond_lengths_ang": {"C": [1.15]}, "height_over_the_clean_face's_outermost_heavy_atom_ang": 3.4, "binding_energy_eV": {"r²SCAN": 532.63, "RPBE": 532.5, "PBEsol": 532.53}, "shifts": [{"from": "free COS's O bonded to C", "eV": {"r²SCAN": -2.66, "RPBE": -2.8, "PBEsol": -2.6}, "initial-state_part_in_r²SCAN_eV": 0.98, "final-state_part_in_r²SCAN_eV": -3.64}], "in_r²SCAN": {"bader_charge_without_and_with_the_hole_e": [-1.08, -0.71], "species'_gain_of_bader_electrons_with_the_hole": 0.81, "correction_for_the_hole's_images_already_included_eV": -0.01}}, {"line": "C 1s", "atom": "C3", "which_is": "C in COS, bonded to O and S", "atoms_like_it_with_itself": 1, "bond_lengths_ang": {"O": [1.15], "S": [1.59]}, "height_over_the_clean_face's_outermost_heavy_atom_ang": 3.0, "binding_energy_eV": {"r²SCAN": 286.7, "RPBE": 286.43, "PBEsol": 286.59}, "shifts": [{"from": "free COS's C bonded to O and S", "eV": {"r²SCAN": -3.56, "RPBE": -3.63, "PBEsol": -3.36}, "initial-state_part_in_r²SCAN_eV": 0.88, "final-state_part_in_r²SCAN_eV": -4.44}], "in_r²SCAN": {"bader_charge_without_and_with_the_hole_e": [0.65, -0.15], "species'_gain_of_bader_electrons_with_the_hole": 0.96, "correction_for_the_hole's_images_already_included_eV": 0.0}}, {"line": "Rh 3d5/2", "atom": "Rh4", "which_is": "surface Rh bonded to 9 Rh, and to S of the species", "atoms_like_it_with_itself": 1, "bond_lengths_ang": {"Rh": "2.70 to 2.74", "species S": [2.31]}, "height_over_the_clean_face's_outermost_heavy_atom_ang": 0.1, "binding_energy_eV": {"r²SCAN": 307.03, "RPBE": 307.02, "PBEsol": 307.02}, "shifts": [{"from": "the substrate's own line", "eV": {"r²SCAN": -0.19, "RPBE": -0.2, "PBEsol": -0.2}, "initial-state_part_in_r²SCAN_eV": -0.35, "final-state_part_in_r²SCAN_eV": 0.16}], "in_r²SCAN": {"bader_charge_without_and_with_the_hole_e": [-0.01, -0.11], "correction_for_the_hole's_images_already_included_eV": 0.0}}], "agreement_of_the_functionals": {"shifts_whose_sign_they_agree_on": 4, "shifts_whose_sign_they_disagree_on": 0, "their_mean_span": "0.17 eV, or 8% of the shifts' mean size"}, "clean_face's_top_atoms'_binding_energies_in_r²SCAN_eV": ["Rh bonded to 9 Rh, 0.0 Å deep: 306.79", "Rh bonded to 12 Rh, 2.2 Å deep: 307.41"], "structure": {"about": "In Å, with z along the outward normal. The atoms with lines are numbered, and the rest of the species and the slab's nearest atoms follow.", "cell_ang": [[10.714, 0.0, 0.0], [-5.357, 9.279, 0.0], [0.0, 0.0, 20.0]], "atoms": ["S1 0.00 0.00 0.00", "O2 2.56 -0.12 1.00", "C3 1.50 -0.07 0.54", "Rh4 0.26 -0.04 -2.30", "Rh 1.60 2.30 -2.42", "Rh -1.09 -2.37 -2.42", "Rh 1.61 -2.38 -2.42", "Rh 2.96 -0.04 -2.42", "Rh -2.45 -0.04 -2.42", "Rh -1.09 2.30 -2.42", "Rh -1.07 0.73 -4.56", "Rh 0.26 -1.58 -4.55", "Rh 1.59 0.73 -4.56"]}, "run_times": ["the ground state of a slab in VASP, in PBEsol and then RPBE and then r²SCAN (67 atoms): 1,367 s on 16 vCPUs (AMD EPYC).", "a core hole of a slab in VASP, in PBEsol and then RPBE and then r²SCAN, 4 runs (67 atoms): 2,126 to 2,406 s each on 16 vCPUs (AMD EPYC, Intel Xeon)."]}